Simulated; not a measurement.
{"material": "amorphous SiO₂/largely crystalline HfO₂ with an oxide layer of 75% Ac and 25% Pb", "family": "dipole layers between amorphous silica and largely crystalline hafnia", "design": {"dopant": "Pb", "codopant": "Ac", "share": 75}, "added_cations_1e14_per_cm2": {"Ac": 5.44, "Pb": 1.81}, "method": "Learned potentials made this structure. NEP89 quenched the two films, and PET-MAD relaxed them, and then, with every mass set to 25 u, melted the middle of the stack at 5000 K, held it at 3200 K for 4.5 ps, cooled it to 1400 K in 9 ps and then to 100 K, and relaxed it. r²SCAN at 500 eV (PAW, Γ point, dipole correction) then relaxed it for up to 12 steps, towards 0.12 eV/Å. Atoms tagged 0 stayed where the potentials put them, and those tagged 2 moved as one body. The undoped stacks' and crystalline oxides' values were calculated beforehand in the DFT code, with the same PAW files. A threshold shift is the vacuum step of a blank, which is the same stack with a layer of HfO₂, less this stack's.", "check_against_measurements": "This method missed its check: for six elements, differences between mean shifts were 0.32 V off, where 0.25 was allowed and predicting no change gives 0.44. That supports a large change's direction, and not its size. The other quantities are unchecked. No measured shift was compared for Ac. No measured shift was compared for Pb.", "limits": "There is no silicon channel, gate metal or fixed charge, and the layer was put at the interface by hand. The potentials have no explicit long-range electrostatics. PET-MAD's energies favour large dipoles more than r²SCAN's do, so it probably exaggerates differences between layers. The slab's free faces can set its gap. The melt's height is fixed by an assumed volume for each oxide, which the added thickness mostly repeats.", "note": "This is one small glass. Its step scatters from glass to glass by 0.6 to 1.2 V, depending on the layer, so only the mean of many is a prediction. A state's shares are as the DFT code divides it among the atoms, and another division would give other shares.", "zero_of_the_shifts": "The blank only adds HfO₂ to HfO₂, which should shift nothing, yet its vacuum step lies 0.26 ± 0.05 V from that of the stack with no layer, for an unknown cause. So the zero of these shifts is unsure by about that much, and those from the blank were mostly more negative than the measured ones.", "threshold_shift_of_all_cells_V": {"mean": -0.815, "standard_error": 0.072, "cells": 127, "mean_from_the_stack_with_no_layer": -0.549}, "r2SCAN": {"vacuum_step_hafnia_less_silica_eV": -2.077, "slab_gap_eV": 3.322, "highest_filled_state_shares": {"Si": 0.01, "O": 0.74, "Hf": 0.01, "Pb": 0.2, "Ac": 0.04}, "lowest_empty_state_shares": {"Si": 0.0, "O": 0.43, "Hf": 0.54, "Pb": 0.0, "Ac": 0.03}, "threshold_shift_V": 0.533, "largest_force_left_eV_per_angstrom": 0.113, "dopants": {"Ac": {"effective_coordination_number": 5.39, "oxygen_bond_angstrom": 2.508, "share_of_its_oxygens_on_Si": 0.33, "share_of_its_oxygens_on_Hf": 0.7}, "Pb": {"effective_coordination_number": 3.57, "oxygen_bond_angstrom": 2.39, "share_of_its_oxygens_on_Si": 0.38, "share_of_its_oxygens_on_Hf": 0.5}}, "Si_O_Si_bridges": 43, "oxygens_on_one_Si": 10, "O_O_bonds": 0}, "structure_from_the_learned_potentials": {"cell_angstrom": [10.5, 10.5, 30.0], "elements": "Si O Si Si Si O O O O Si O O Si O O O O O Si O O Si O O Si Si O Si O Si O O O O Si O O Si O Si O O O Si Si O Si Si Si O Si O O O Si O O O O O O O O Si O O O O O Si O O Hf O Hf O O O O O O Hf O O O Hf Hf O Hf O O Hf Hf Hf O O Hf O Hf O O Hf Hf Hf O Hf O O O Hf O O Hf Hf Hf O O O O O O Hf O O Hf O O O O O O O O O O Hf O O Hf Hf O O O O O O Pb O Ac O Ac O O Ac Ac O O Pb O Ac Ac O O", "tags": "0000100111000100000111001101100111011011100001101100001110011011110010002212121222122121222221112111211221222211221221211221112222211111121111111111111111111111111", "positions_angstrom": [[8.664, 9.329, 6.422], [10.185, 8.838, 6.361], [7.684, 6.596, 6.275], [7.259, 2.282, 8.701], [8.901, 8.362, 11.403], [2.057, 10.131, 6.343], [5.978, 1.662, 7.907], [3.019, 6.06, 12.049], [4.852, 7.854, 12.075], [2.781, 2.367, 9.299], [9.453, 3.037, 5.428], [3.985, 9.291, 7.818], [4.941, 5.082, 6.448], [10.25, 0.14, 9.687], [10.035, 4.465, 7.678], [1.264, 8.725, 8.407], [8.048, 9.364, 7.942], [1.68, 3.224, 8.475], [7.469, 8.053, 8.742], [3.673, 10.461, 12.403], [3.608, 7.379, 9.812], [2.3, 0.436, 11.673], [6.226, 5.941, 5.932], [8.746, 0.332, 5.812], [5.234, 4.415, 9.414], [4.2, 6.667, 11.161], [8.416, 2.32, 7.586], [9.094, 0.718, 10.69], [4.094, 3.271, 9.606], [5.539, 1.998, 6.362], [4.389, 0.881, 6.091], [10.423, 2.682, 14.151], [10.341, 8.153, 10.653], [7.857, 1.39, 9.925], [3.386, 0.126, 7.133], [2.318, 1.782, 10.765], [0.434, 4.879, 10.104], [2.026, 5.938, 6.296], [8.698, 9.958, 11.621], [4.937, 9.495, 11.871], [6.706, 3.684, 9.337], [6.88, 1.986, 5.439], [7.811, 8.13, 5.674], [4.512, 8.522, 9.12], [0.859, 4.606, 8.592], [9.633, 1.803, 11.836], [10.29, 1.314, 13.316], [1.22, 8.806, 6.785], [2.759, 5.208, 13.411], [5.204, 5.471, 10.665], [9.922, 4.499, 6.049], [8.8, 5.603, 5.653], [1.813, 5.718, 7.897], [5.887, 7.891, 8.601], [1.224, 6.602, 15.599], [1.425, 6.044, 14.049], [8.793, 7.553, 12.798], [4.932, 5.23, 8.052], [3.539, 5.602, 5.83], [1.926, 9.673, 10.744], [1.23, 0.664, 12.894], [0.9, 5.006, 5.532], [4.903, 9.659, 10.247], [0.684, 9.273, 9.805], [7.8, 7.917, 10.31], [1.816, 8.057, 15.781], [4.967, 3.49, 6.138], [1.839, 7.519, 6.043], [2.034, 3.862, 12.927], [8.409, 1.913, 6.015], [7.998, 6.759, 7.89], [3.024, 1.074, 8.376], [6.328, 5.239, 23.046], [7.44, 3.489, 22.755], [5.281, 6.891, 19.914], [10.161, 10.486, 22.558], [8.934, 10.346, 19.745], [7.77, 1.74, 24.569], [6.394, 10.227, 18.765], [4.962, 1.736, 24.521], [10.16, 3.482, 22.554], [3.664, 10.486, 24.144], [6.333, 5.151, 20.791], [2.192, 10.485, 22.752], [7.441, 10.491, 22.756], [0.266, 0.074, 20.331], [1.076, 1.736, 23.035], [6.389, 2.966, 18.823], [1.078, 8.736, 23.037], [2.52, 8.737, 24.567], [2.519, 1.739, 24.561], [8.916, 3.486, 24.142], [1.078, 5.235, 23.036], [7.693, 1.296, 18.783], [5.576, 2.262, 15.114], [3.804, 8.455, 20.341], [6.329, 8.74, 23.044], [9.238, 5.386, 19.946], [7.615, 4.696, 19.015], [8.827, 2.895, 19.56], [4.912, 10.489, 22.561], [2.259, 7.094, 20.504], [2.837, 4.878, 18.328], [8.915, 10.488, 24.144], [7.772, 5.237, 24.572], [2.479, 1.82, 18.257], [10.214, 1.737, 24.514], [4.962, 5.238, 24.52], [2.19, 6.986, 22.754], [6.326, 1.739, 23.045], [2.607, 0.844, 16.517], [6.16, 10.018, 12.722], [3.664, 6.985, 24.146], [3.662, 3.486, 24.144], [5.113, 10.245, 20.34], [10.159, 6.985, 22.554], [4.962, 8.736, 24.517], [1.715, 5.36, 16.537], [2.519, 5.236, 24.566], [3.343, 3.339, 17.04], [3.724, 0.526, 19.172], [8.918, 6.986, 24.145], [7.772, 8.742, 24.571], [4.906, 7.659, 18.087], [5.054, 3.506, 20.331], [1.01, 3.536, 18.518], [4.911, 6.987, 22.561], [10.214, 5.234, 24.51], [4.911, 3.486, 22.562], [2.191, 3.488, 22.749], [10.214, 8.732, 24.513], [7.229, 6.852, 18.831], [0.831, 8.664, 20.855], [3.692, 5.691, 20.425], [3.258, 3.21, 19.655], [6.552, 8.183, 17.041], [5.88, 1.634, 20.895], [7.44, 6.99, 22.761], [0.016, 3.741, 20.308], [8.442, 6.889, 14.683], [8.222, 8.788, 15.952], [1.125, 5.347, 20.94], [0.845, 1.884, 20.902], [8.446, 1.253, 16.993], [2.074, 6.841, 18.6], [6.356, 8.546, 20.905], [3.28, 2.153, 14.758], [6.667, 6.729, 15.658], [8.747, 7.703, 20.521], [8.688, 5.004, 14.248], [5.613, 4.404, 16.059], [3.971, 5.021, 14.424], [10.089, 6.624, 15.814], [3.151, 9.114, 17.347], [10.396, 4.533, 12.267], [1.078, 0.303, 18.59], [9.383, 0.32, 14.194], [10.052, 10.087, 16.281], [5.397, 9.44, 16.116], [6.845, 0.352, 14.73], [10.021, 3.92, 16.18], [7.994, 4.55, 17.116], [4.966, 5.065, 18.47]]}, "structure_after_r2SCAN": {"cell_angstrom": [10.5, 10.5, 30.0], "elements": "Si O Si Si Si O O O O Si O O Si O O O O O Si O O Si O O Si Si O Si O Si O O O O Si O O Si O Si O O O Si Si O Si Si Si O Si O O O Si O O O O O O O O Si O O O O O Si O O Hf O Hf O O O O O O Hf O O O Hf Hf O Hf O O Hf Hf Hf O O Hf O Hf O O Hf Hf Hf O Hf O O O Hf O O Hf Hf Hf O O O O O O Hf O O Hf O O O O O O O O O O Hf O O Hf Hf O O O O O O Pb O Ac O Ac O O Ac Ac O O Pb O Ac Ac O O", "tags": "0000100111000100000111001101100111011011100001101100001110011011110010002212121222122121222221112111211221222211221221211221112222211111121111111111111111111111111", "positions_angstrom": [[8.664, 9.329, 6.422], [10.185, 8.838, 6.361], [7.684, 6.596, 6.275], [7.259, 2.282, 8.701], [8.912, 8.369, 11.375], [2.057, 10.131, 6.343], [5.978, 1.662, 7.907], [2.929, 6.039, 11.915], [4.796, 7.821, 12.054], [2.789, 2.369, 9.294], [9.453, 3.037, 5.428], [3.985, 9.291, 7.818], [4.941, 5.082, 6.448], [10.28, 0.153, 9.656], [10.035, 4.465, 7.678], [1.264, 8.725, 8.407], [8.048, 9.364, 7.942], [1.68, 3.224, 8.475], [7.469, 8.053, 8.742], [3.723, 10.44, 12.394], [3.6, 7.368, 9.762], [2.36, 0.414, 11.652], [6.226, 5.941, 5.932], [8.746, 0.332, 5.812], [5.233, 4.415, 9.409], [4.156, 6.651, 11.118], [8.416, 2.32, 7.586], [9.124, 0.714, 10.66], [4.108, 3.265, 9.585], [5.539, 1.998, 6.362], [4.389, 0.881, 6.091], [10.398, 2.653, 14.128], [10.343, 8.172, 10.621], [7.879, 1.422, 9.932], [3.386, 0.126, 7.133], [2.383, 1.757, 10.752], [0.409, 4.915, 10.075], [2.026, 5.938, 6.296], [8.688, 9.96, 11.567], [4.962, 9.453, 11.861], [6.712, 3.688, 9.337], [6.88, 1.986, 5.439], [7.811, 8.13, 5.674], [4.512, 8.522, 9.12], [0.859, 4.606, 8.592], [9.683, 1.777, 11.806], [10.374, 1.298, 13.274], [1.22, 8.806, 6.785], [2.655, 5.15, 13.242], [5.195, 5.462, 10.66], [9.922, 4.499, 6.049], [8.8, 5.603, 5.653], [1.813, 5.718, 7.897], [5.887, 7.891, 8.601], [1.272, 6.664, 15.447], [1.361, 5.991, 13.933], [8.841, 7.55, 12.757], [4.932, 5.23, 8.052], [3.539, 5.602, 5.83], [1.954, 9.658, 10.732], [1.314, 0.666, 12.874], [0.9, 5.006, 5.532], [4.906, 9.646, 10.241], [0.702, 9.279, 9.801], [7.808, 7.888, 10.301], [1.857, 8.135, 15.502], [4.967, 3.49, 6.138], [1.839, 7.519, 6.043], [1.919, 3.82, 12.76], [8.409, 1.913, 6.015], [7.998, 6.759, 7.89], [3.024, 1.074, 8.376], [6.422, 5.417, 22.849], [7.534, 3.667, 22.558], [5.377, 7.054, 19.748], [10.255, 10.664, 22.361], [9.075, 10.504, 19.537], [7.864, 1.918, 24.372], [6.517, 10.371, 18.57], [5.056, 1.914, 24.324], [10.254, 3.66, 22.356], [3.758, 10.664, 23.947], [6.434, 5.315, 20.646], [2.286, 10.663, 22.555], [7.535, 10.669, 22.559], [0.393, 0.262, 20.126], [1.17, 1.914, 22.838], [6.498, 3.071, 18.638], [1.172, 8.914, 22.84], [2.614, 8.915, 24.37], [2.613, 1.917, 24.364], [9.01, 3.664, 23.945], [1.172, 5.413, 22.839], [7.821, 1.427, 18.577], [5.65, 2.361, 14.819], [3.895, 8.636, 20.177], [6.423, 8.918, 22.847], [9.324, 5.531, 19.732], [7.675, 4.838, 18.816], [8.96, 3.052, 19.294], [5.006, 10.667, 22.364], [2.355, 7.282, 20.291], [2.948, 5.028, 18.156], [9.009, 10.666, 23.947], [7.866, 5.415, 24.374], [2.638, 1.983, 18.024], [10.308, 1.915, 24.317], [5.056, 5.416, 24.323], [2.284, 7.164, 22.556], [6.42, 1.917, 22.848], [2.687, 1.042, 16.282], [6.229, 9.932, 12.653], [3.758, 7.163, 23.948], [3.756, 3.664, 23.947], [5.216, 10.408, 20.115], [10.253, 7.163, 22.357], [5.056, 8.914, 24.32], [1.846, 5.477, 16.399], [2.613, 5.414, 24.369], [3.52, 3.521, 16.893], [3.866, 0.673, 18.907], [9.012, 7.164, 23.948], [7.866, 8.92, 24.374], [4.939, 7.781, 17.941], [5.165, 3.665, 20.122], [1.15, 3.701, 18.354], [5.005, 7.165, 22.364], [10.308, 5.412, 24.314], [5.005, 3.664, 22.365], [2.285, 3.666, 22.552], [10.308, 8.91, 24.316], [7.301, 7.006, 18.658], [0.942, 8.86, 20.666], [3.773, 5.872, 20.233], [3.372, 3.365, 19.489], [6.598, 8.267, 16.894], [5.982, 1.785, 20.72], [7.534, 7.168, 22.564], [0.109, 3.92, 20.109], [8.497, 6.92, 14.639], [8.315, 8.831, 15.909], [1.214, 5.518, 20.751], [0.934, 2.065, 20.735], [8.588, 1.387, 16.802], [2.142, 7.017, 18.41], [6.463, 8.724, 20.721], [3.404, 2.254, 14.424], [6.681, 6.828, 15.513], [8.862, 7.863, 20.29], [8.671, 5.042, 14.198], [5.689, 4.483, 15.83], [3.909, 4.912, 14.199], [10.154, 6.673, 15.762], [3.221, 9.261, 17.058], [10.211, 4.499, 12.202], [1.202, 0.511, 18.405], [9.515, 0.215, 14.09], [10.167, 10.104, 16.163], [5.472, 9.535, 15.953], [6.971, 0.435, 14.597], [10.11, 3.967, 16.128], [8.046, 4.721, 16.946], [5.145, 5.188, 18.364]]}, "run_times": ["melt and quench of 2 cells with the learned potential PET-MAD, 64 runs (163 atoms): 2,033 to 6,212 s each on 4 vCPUs (AMD EPYC, Intel Xeon).", "r²SCAN relaxation, 128 runs (163 atoms): 341 to 1,994 s each on 16 vCPUs (AMD EPYC, Intel Xeon).", "HSE06 single point, 4 runs (163 atoms): 802 to 1,280 s each on 16 vCPUs (AMD EPYC, Intel Xeon)."]}